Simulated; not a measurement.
{"formula": "La4ZnTe3", "space_group": "Cmmm", "property": "electric field gradients and quadrupole couplings", "method": {"name": "r²SCAN+rVV10", "program": "dft", "known_error": "In our tests on 74 crystals, 83 quadrupole couplings of various elements lay typically 10% from the measured ones, and within 25% four times in five, though small ones can be far off."}, "notes": ["The gradients are for atoms at rest. Vzz is the tensor's principal value of largest size. A coupling is the size of eQVzz/h, for the isotope's tabulated quadrupole moment Q (Stone, IAEA, INDC(NDS)-0833, 2021). A site's number counts its element's sites in the structure's order.", "Spin–orbit coupling is left out, which can move the gradients at and beside Te. In our tests it moved some heavy elements' by next to nothing, and Bi's in Bi₂Se₃ by over half."], "caution": "Some of these results are doubtful; see the notes after them.", "structure": {"cell": {"a": 9.316, "b": 12.858, "c": 4.414}, "sites": [["La", "4g", 0.2628, 0, 0], ["La", "4j", 0, 0.2569, 0.5], ["Zn", "2c", 0.5, 0, 0.5], ["Te", "2d", 0, 0, 0.5], ["Te", "4e", 0.25, 0.25, 0]], "relaxed_in": "r²SCAN+rVV10", "starting_structure": "a calculated one from the Alexandria database"}, "values": {"sites": {"La1": {"Vzz_1e21_V_per_m2": -2.25, "asymmetry": 0.99, "isotope": "139La", "quadrupole_coupling_size_MHz": 11.2, "highest_NQR_line_MHz": 2.15}, "La2": {"Vzz_1e21_V_per_m2": -2.47, "asymmetry": 0.65, "Vzz_axis": "along b (along its bonds to Te and Zn)", "isotope": "139La", "quadrupole_coupling_size_MHz": 12.3, "highest_NQR_line_MHz": 2.52}, "Zn": {"Vzz_1e21_V_per_m2": 3.62, "asymmetry": 0.5, "isotope": "67Zn", "quadrupole_coupling_size_MHz": 10.7, "highest_NQR_line_MHz": 3.06}, "Te1": {"Vzz_1e21_V_per_m2": 3.39, "asymmetry": 0.18}, "Te2": {"Vzz_1e21_V_per_m2": -2.3, "asymmetry": 0.92}}}, "ground_state": {"method": "r²SCAN+rVV10", "program": "dft", "energy_above_hull_meV_per_atom": 28, "magnetic_order": "none"}, "notes_on_the_results": {"notes": ["At Zn, Te1 and Te2, a coarser mesh of k-points may change the gradient by up to a quarter, or by 0.04 × 10²¹ V/m² where it is small.", "Where the asymmetry is near 1, Vzz's sign and axis say little."]}, "run_times": {"this_property": ["r²SCAN+rVV10 single point with electric field gradients, 2 runs (8 atoms): 24 s (768 k-points) and 31 s (1,620 k-points) on 16 vCPUs (AMD EPYC)."]}}